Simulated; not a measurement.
{"formula": "InAlN2", "space_group": "Pna2_1", "property": "Pockels effect", "method": {"name": "r²SCAN perturbation theory for χ⁽²⁾, the Raman tensors, the Born charges and the vibrations at Γ, in a clamped cell at 0 K and at low optical frequency", "program": "The DFT code, with our own scripts for combining those by Veithen, Gonze and Ghosez's formula", "known_error": "In our tests on ten bulk crystals with gaps over 1.5 eV in r²SCAN, a main entry was typically 16% from the measured one and 0.6 to 1.3 times it, but three or four times off against films of AlN and GaN, and other entries were rougher."}, "notes": ["r is in Voigt's notation, with x, y and z along a, b and c. Symmetry gives the entries that aren't listed, and all change sign in the inverted crystal.", "Each largest value is over all polarisations of the light and directions of the field. The field's sense, which isn't given, is the one that makes r positive, and its parts' signs follow that.", "A field E changes the refractive index n by −n³rE/2.", "The remaining notes are on the crystal's structure and ground state.", "The gap in r²SCAN is typically 20 to 30% too narrow, by our tests."], "values": {"largest_r_pm_per_V": 1.52, "largest_n3r_pm_per_V": 20.4, "largest_n3r_over_the_permittivity_along_the_field_pm_per_V": 1.82, "of_the_largest_r": {"light_polarised": "along c", "field": "along c", "electrons_part_pm_per_V": 0.03, "ions_part_pm_per_V": 1.49, "clamped_permittivity_along_the_field": 11.2, "vibrations_that_give_most": [{"frequency_cm-1": 579, "part_pm_per_V": 0.6, "kinetic_energy": "69% on N and 30% on Al"}, {"frequency_cm-1": 510, "part_pm_per_V": 0.59, "kinetic_energy": "90% on N"}, {"frequency_cm-1": 518, "part_pm_per_V": 0.32, "kinetic_energy": "90% on N"}]}, "r_pm_per_V": {"r33": 1.52, "r13": -1.04, "r51": -0.68, "r23": -0.55, "r42": -0.2}, "electrons_parts_pm_per_V": {"r33": 0.03, "r13": -0.2, "r51": -0.19, "r23": 0.3, "r42": 0.29}, "ions_parts_pm_per_V": {"r33": 1.49, "r13": -0.84, "r51": -0.48, "r23": -0.86, "r42": -0.5}, "refractive_indices_for_light_polarised": {"along a": 2.307, "along b": 2.347, "along c": 2.374}}, "structure": {"cell": {"a": 5.714, "b": 6.646, "c": 5.359}, "sites": [["In", "4a", 0.0908, 0.1235, 0], ["Al", "4a", 0.0761, 0.6256, 0.0028], ["N", "4a", 0.0596, 0.6032, 0.3545], ["N", "4a", 0.1042, 0.147, 0.4061]], "relaxed_in": "r²SCAN", "starting_structure": "a calculated one from the Materials Project"}, "ground_state": {"method": "r²SCAN", "program": "dft", "energy_above_hull_meV_per_atom": 14, "magnetic_order": "none"}, "notes_on_the_results": {"notes": ["The electrons' response keeps r²SCAN's own gap, which is about 2.0 eV on its k-mesh, though a mesh can miss the band edges. The cell is clamped, as above its acoustic resonances, so the part that a piezoelectric strain adds is left out.", "The product n³r is largest for about the same light and field as r.", "The ratio of n³r to the clamped permittivity along the field is largest for about the same light and field as r."]}, "run_times": {"this_property": ["r²SCAN DFPT Raman tensors and χ⁽²⁾ with their ground state (16 atoms, 80 k-points, 180-point k-mesh for the density and further k-points of its own for the field's response): 2.3 min on 16 vCPUs (AMD EPYC).", "r²SCAN DFPT Γ-point phonons, permittivity and Born charges with their ground state (16 atoms, 72 k-points, further k-points of its own for the field's response): 5 s on one H100 GPU.", "Together these used 37 vCPU-minutes and 5 s of an H100."]}}